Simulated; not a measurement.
{"formula": "Zr4FePd", "space_group": "P4/mcc", "property": "orbital make-up of the electronic states", "method": {"name": "r²SCAN, with Löwdin's projections of the states", "program": "our DFT code", "known_error": "In our tests on 61 crystals, our DFT code and VASP agreed within 0.05 eV on a centre and 1 point on a share nine times in ten, but another choice of orbitals often changes a share by 10 to 60% of itself, and typically moves a centre by 0.1 eV, or by 0.3 for an early metal's d and 0.7 for a metal's p."}, "notes": ["Our DFT code projects the states on free atoms' orbitals, made orthogonal by Löwdin's method, and our own script averages over energy, so counts and shares are approximate.", "A shell's centre is the mean energy of the middle 80% of its filled states, over all its element's atoms, and its marks are the means around their 10% and 90% points. Its count includes its share of the bonds, so a formally empty shell has one too.", "Energies are from the Fermi level, and states are counted down to −12 eV, or −17 for Zr 4d. A shell may have gaps between its marks, so its centre is a mean and needn't be a level. Weight in a distant band can pull a mark far out, and the centre too.", "Densities of states are of both spins, and are converged to about 5%, except beside narrow peaks and in dips. Those at the Fermi level are averaged over about 0.1 eV, so beside a steep edge they take in its tail.", "The rest of the states lies in shells that aren't named, such as most elements' outer s, or in no orbital, as between the atoms. Most metals' empty p shells aren't projected on, so their neighbours' counts and shares take in part of that weight.", "The remaining notes are on the crystal's structure and ground state.", "r²SCAN puts the magnetic metals Cr, Fe and Co too low in energy beside many of their compounds, so one that has been made can seem unstable, most of all where that element is among its competing phases.", "r²SCAN can give a metal moments that are too large, or that the real one lacks, and can choose the wrong order."], "caution": "The crystal's structure or ground state is in some doubt; see the notes after the results.", "values": {"filled_shells": {"Zr 4d": {"electrons_per_atom": 3.1, "centre_eV": -1.46, "lower_mark_eV": -3.8, "upper_mark_eV": -0.2}, "Fe 3d": {"electrons_per_atom": 6.8, "centre_eV": -2.27, "lower_mark_eV": -3.3, "upper_mark_eV": -0.6}, "Pd 4d": {"electrons_per_atom": 9.2, "centre_eV": -3.89, "lower_mark_eV": -4.9, "upper_mark_eV": -2.4}}, "states_at_the_fermi_level_per_eV_per_atom": 1.1, "mean_states_per_eV_per_atom_in_ranges_from_the_fermi_level": {"−1.5 to 0 eV": 1.16, "−0.3 to 0 eV": 1.48, "0 to 0.3 eV": 0.91, "0 to 1.5 eV": 1.04}, "shares_at_the_fermi_level_percent": {"Zr 4d": 71, "Fe 3d": 12, "Pd 4d": 3, "the rest": 14}, "states_at_the_fermi_level_per_eV_per_atom_of_its_element": {"Zr 4d": 1.17, "Fe 3d": 0.81, "Pd 4d": 0.18}}, "structure": {"cell": {"a": 6.594, "c": 5.398}, "sites": [["Zr", "8m", 0.1544, 0.3285, 0], ["Fe", "2a", 0, 0, 0.25], ["Pd", "2c", 0.5, 0.5, 0.25]], "relaxed_in": "r²SCAN", "starting_structure": "a calculated one from the Alexandria database"}, "ground_state": {"method": "r²SCAN", "program": "our DFT code", "energy_above_hull_meV_per_atom": 59, "magnetic_order": "antiferromagnetic"}, "notes_on_the_results": {"notes": ["Within 1.5 eV of the Fermi level the density of states, per eV and atom and averaged over about 0.1 eV, is highest (1.59) at −0.20 eV. Within 1.5 eV of the Fermi level it is lowest (0.80) at the lower end of that range.", "The remaining notes are on the crystal's structure and ground state.", "In its magnetic order, a distortion strains the crystal by up to 1.5% and shifts atoms by up to 0.01 Å, which is averaged out in the structure that is given."]}, "run_times": {"this_property": ["Our DFT code, r²SCAN single point with density of states (24 atoms, 126 k-points, 600-point k-mesh for the density of states, spin-polarised): 4.9 min on 16 vCPUs (AMD EPYC)."]}}